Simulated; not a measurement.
{"formula": "Pa3UO8", "space_group": "R-3m", "property": "magnetic ground state among collinear orders", "method": {"name": "r²SCAN", "program": "dft", "known_error": "On compounds of Ce, Yb and the actinides in our tests, it told rightly whether a magnet has a net moment or is an antiferromagnet in 29 of 41, and gave moments to 30 of 43 that have no magnetic order. Its competing phases and elements may have used any of our builds. Put on one zero, their energies agreed within 0.13 meV per atom in nine of ten, but about one magnetic run in fifty ended in another state."}, "notes": ["The moments are spins alone, and a site's is that within a sphere whose radius is about 0.4 of its atom's shortest bond.", "A label such as Pa1 counts that element's sites, in the structure's order.", "The values with spin–orbit coupling rest on a further run, with no atom moved and the spins started along c. All the others leave it out. A small change in an actinide's spin doesn't show that the coupling matters little.", "The polarisation is averaged over about 0.1 eV.", "One compound that might be among its lowest competing phases, Pa₂U₃O₁₀ (structure by analogy, space group C2/m, with 15 atoms in its primitive cell), went uncalculated, so the energy above the hull may be too low.", "Few compounds of Pa have been made, so a missing competing phase is likelier than usual.", "A partly filled 5f shell has several states in r²SCAN, and a calculation can end in one that is up to 0.1 eV per atom above the lowest, with another gap and another ranking of the magnetic orders.", "The moments on protactinium and uranium are the spins alone, without the orbital moment, which opposes the spin and is usually as large or larger. The real moments on protactinium and uranium, and their order, may be quite different, or they may vanish.", "r²SCAN can give a metal moments that are too large, or that the real one lacks, and can choose the wrong order."], "caution": "Some of these results are doubtful; see the notes after them.", "values": {"magnetic_order": "ferromagnetic", "kind_of_order_is_decided_in_this_method": false, "net_moment_μB_per_formula_unit": 5.0, "magnetisation_T": 0.36, "site_moments_μB": {"Pa1": 0.71, "Pa2": 0.54, "U": 2.13}, "spin_polarisation_at_fermi_level_percent": 92, "whole_band_gap_of_the_insulating_spin_eV": 4.42, "with_spin_orbit": {"sizes_of_spin_moments_μB": {"Pa": 0.38, "U": 1.98}, "net_spin_moment_μB_per_formula_unit": 3.99}, "without_it_on_the_same_k_points": {"sizes_of_spin_moments_μB": {"Pa": {"from": 0.54, "to": 0.72}, "U": 2.13}, "net_spin_moment_μB_per_formula_unit": 5.0}, "list_of_orders": [{"order": "parallel spins (0.4 μB on Pa)", "energy_meV_per_magnetic_atom": 0}, {"order": "spins opposed in none of the Pa1–Pa1 pairs at 3.86 Å, none of the U–U pairs at 3.86 Å and 1/4 of the Pa1–U pairs at 6.69 Å", "energy_meV_per_magnetic_atom": 0.3}, {"order": "spins opposed in none of the Pa1–Pa1 pairs at 3.86 Å, 2/3 of the U–U pairs at 3.86 Å and half of the Pa1–U pairs at 6.69 Å", "energy_meV_per_magnetic_atom": 0.5}]}, "structure": {"cell": {"a": 3.873, "c": 37.808}, "sites": [["Pa", "3a", 0, 0, 0], ["Pa", "6c", 0, 0, 0.2496], ["U", "3b", 0, 0, 0.5], ["O", "6c", 0, 0, 0.0623], ["O", "6c", 0, 0, 0.1897], ["O", "6c", 0, 0, 0.3123], ["O", "6c", 0, 0, 0.4348]], "relaxed_in": "r²SCAN", "starting_structure": "a guess, made by putting other elements into another crystal's structure, and relaxing or resizing it with learned potentials"}, "ground_state": {"method": "r²SCAN", "program": "dft", "energy_above_hull_meV_per_atom": 3}, "notes_on_the_results": {"notes": ["By their coarse meshes of k-points, the list's energies can be several meV off.", "The magnetic order is undecided, since the lowest states are too close to rank with confidence. One of them has a net moment of 2.4 μB per formula unit, and the values are for another.", "This is the lowest state found from 11 collinear starts. The list's distances and energies, per Pa or U atom, are from rougher runs with fewer k-points, on the structure relaxed from parallel spins. With the two compared states relaxed and with the full k-points, the best other state of short period (spins opposed in none of the Pa1–Pa1 pairs at 3.86 Å, 2/3 of U–U at 3.86 Å and half of Pa1–U at 6.69 Å) lies 2.3 meV per Pa or U atom higher. An order that turns over less often, as with two layers up and two down, or unevenly, as with one spin in four, lies closer to parallel spins, at +0.3 meV per Pa or U atom in the rougher runs, but isn't counted as the best other state. The list leaves out further states, from +7.8 up.", "It is a half-metal, with its gap in the minority spin. The polarisation's average reaches an edge of that gap, so the polarisation isn't a half-metal's 100% in the other spin, and the crystal may only be near one. r²SCAN puts the filled 5f levels of protactinium and uranium too high and the empty ones too low, which can close a gap, and then makes its magnetic order and spin polarisation unreliable. Such salts are usually insulators, so the real crystal may well have a gap.", "Spin–orbit coupling takes the ground state's density of states at the Fermi level from 0.46 to 0.69 per eV per atom. So large a change may come from a sharp peak, and is then unreliable."]}}